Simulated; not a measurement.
{"material": "amorphous Y₀.₅Zr₀.₅O₁.₂₇N₀.₃₂ on 4H-SiC", "family": "amorphous insulators on GaN and silicon carbide", "design": {"channel": "4H-SiC", "host": "Y", "guest": "Zr", "share": 0.5, "nitrogen": 0.2}, "what": "one periodic stack of amorphous Y₀.₅Zr₀.₅O₁.₂₇N₀.₃₂ and 4H-SiC(0001), with two interfaces", "formula": "Y18Zr18C120H24N14O54Si120", "method": "Quenched from the melt with the learned potential PET-MAD, and partly relaxed in r²SCAN with the channel's inner planes held. The barriers use this stack's line-up, HSE06 edges for the channel, and dielectric-dependent PBE0 edges for the vibrating glass. The channel is two mirrored halves, whose backs are capped with hydrogen and face each other across a gap.", "check_against_measurements": {"summary": "Barriers for holes were compared with 18 photoemission values from three groups, mostly of simple oxides on GaN. A change of insulator within one group's values was 0.63 eV off, against 1.03 eV for predicting no change, but among the metal oxides alone it was hardly better than predicting no change. Barriers for electrons failed the same check (1.6 eV off, no better than no change), and oxynitrides, the interface's own dipole and the other properties are unchecked.", "properties": {"barrier for holes": {"bar": "missed, with an error in a change of 0.63 eV, where 0.5 was allowed and predicting no change gives 1.03", "least_change_taken_as_resolved": "0.65 eV"}}, "failed": {"barrier for electrons": "an error in a change of 1.63 eV, against a bar of 0.50 and 1.60 for predicting no change"}}, "known_limit": "Against 12 measured cases on GaN and SiC, ten of this method's conduction edges were within about 0.8 eV, as often high as low. MgO's was about 3 eV too low, and that of an oxide of Al and Ti 1.5 eV too high. So a change in the barrier for electrons between insulators was no better than predicting none.", "caveats": ["By our own rule, a cell is partly crystallised if its cations' strongest Bragg peak is over half a perfect crystal's. Glassy ones have 0.15 to 0.4 of it, and some lie between.", "The hybrid's gaps of these glasses can miss those of real films by about 2 eV either way. Silica's is 9.9 eV against a measured 8.9 (Afanas'ev and Stesmans, 2000), and MgO's barriers on GaN are 2.3 eV for holes and 0.1 for electrons, against a measured 1.2 and 2.8 (Supardan and colleagues, 2019)."], "quench_ps": 13.8, "partly_crystallised": false, "strongest_bragg_peak_of_the_cations": 0.343, "barriers_ev": {"electrons": -0.127, "holes": 1.492}, "r2scan_gap_at_one_k_point_ev": 1.634, "largest_force_left_ev_angstrom": 0.088, "structure_from_learned_potential": {"lattice_angstrom": [[9.228, 5.328, 0.0], [-9.228, 5.328, 0.0], [0.0, 0.0, 44.737]], "sites_fractional": [["Si", 0.995, 0.4987, 0.6123], ["Si", 0.169, 0.8369, 0.6119], ["Si", 0.9976, 0.9962, 0.615], ["Si", 0.1676, 0.3412, 0.6151], ["Si", 0.3347, 0.6699, 0.6128], ["Si", 0.3384, 0.1725, 0.6145], ["Si", 0.5005, 0.5044, 0.6115], ["Si", 0.6675, 0.8338, 0.6125], ["Si", 0.5061, 0.0041, 0.6134], ["Si", 0.6661, 0.3383, 0.6116], ["Si", 0.8361, 0.6673, 0.6127], ["Si", 0.8352, 0.1635, 0.613], ["C", 0.166, 0.6667, 0.5993], ["C", 0.3373, 0.0041, 0.5993], ["C", 0.1665, 0.1691, 0.6013], ["C", 0.3333, 0.5033, 0.5986], ["C", 0.5014, 0.835, 0.5989], ["C", 0.4997, 0.3369, 0.5981], ["C", 0.6692, 0.669, 0.5987], ["C", 0.8338, 0.9984, 0.5988], ["C", 0.6705, 0.1707, 0.5991], ["C", 0.8331, 0.5016, 0.5977], ["C", 0.0016, 0.8348, 0.5985], ["C", 0.9994, 0.3335, 0.5992], ["Si", 0.1665, 0.6665, 0.5565], ["Si", 0.334, 0.0011, 0.5568], ["Si", 0.1664, 0.167, 0.5578], ["Si", 0.3328, 0.5001, 0.5564], ["Si", 0.5001, 0.8335, 0.5565], ["Si", 0.4994, 0.3336, 0.5562], ["Si", 0.6674, 0.6673, 0.5563], ["Si", 0.8336, 0.9997, 0.5565], ["Si", 0.6674, 0.1673, 0.5566], ["Si", 0.8334, 0.5002, 0.5559], ["Si", 0.0003, 0.834, 0.5565], ["Si", 0.9998, 0.3329, 0.5567], ["C", 0.1667, 0.5, 0.5423], ["C", 0.3333, 0.8333, 0.5423], ["C", 0.1667, 1.0, 0.5423], ["C", 0.3333, 0.3333, 0.5423], ["C", 0.5, 0.6667, 0.5423], ["C", 0.5, 0.1667, 0.5423], ["C", 0.6667, 0.5, 0.5423], ["C", 0.8333, 0.8333, 0.5423], ["C", 0.6667, 1.0, 0.5423], ["C", 0.8333, 0.3333, 0.5423], ["C", 0.0, 0.6667, 0.5423], ["C", 0.0, 0.1667, 0.5423], ["Si", 0.1667, 0.5, 0.5], ["Si", 0.3333, 0.8333, 0.5], ["Si", 0.1667, 1.0, 0.5], ["Si", 0.3333, 0.3333, 0.5], ["Si", 0.5, 0.6667, 0.5], ["Si", 0.5, 0.1667, 0.5], ["Si", 0.6667, 0.5, 0.5], ["Si", 0.8333, 0.8333, 0.5], ["Si", 0.6667, 1.0, 0.5], ["Si", 0.8333, 0.3333, 0.5], ["Si", 0.0, 0.6667, 0.5], ["Si", 0.0, 0.1667, 0.5], ["C", 0.1667, 0.6667, 0.4859], ["C", 0.3333, 0.0, 0.4859], ["C", 0.1667, 0.1667, 0.4859], ["C", 0.3333, 0.5, 0.4859], ["C", 0.5, 0.8333, 0.4859], ["C", 0.5, 0.3333, 0.4859], ["C", 0.6667, 0.6667, 0.4859], ["C", 0.8333, 0.0, 0.4859], ["C", 0.6667, 0.1667, 0.4859], ["C", 0.8333, 0.5, 0.4859], ["C", 0.0, 0.8333, 0.4859], ["C", 0.0, 0.3333, 0.4859], ["Si", 0.1667, 0.6667, 0.4437], ["Si", 0.3333, 0.0, 0.4437], ["Si", 0.1667, 0.1667, 0.4437], ["Si", 0.3333, 0.5, 0.4437], ["Si", 0.5, 0.8333, 0.4437], ["Si", 0.5, 0.3333, 0.4437], ["Si", 0.6667, 0.6667, 0.4437], ["Si", 0.8333, 0.0, 0.4437], ["Si", 0.6667, 0.1667, 0.4437], ["Si", 0.8333, 0.5, 0.4437], ["Si", 0.0, 0.8333, 0.4437], ["Si", 0.0, 0.3333, 0.4437], ["C", 1.0, 0.5, 0.4298], ["C", 0.1667, 0.8333, 0.4298], ["C", 0.0, 0.0, 0.4298], ["C", 0.1667, 0.3333, 0.4298], ["C", 0.3333, 0.6667, 0.4298], ["C", 0.3333, 0.1667, 0.4298], ["C", 0.5, 0.5, 0.4298], ["C", 0.6667, 0.8333, 0.4298], ["C", 0.5, 1.0, 0.4298], ["C", 0.6667, 0.3333, 0.4298], ["C", 0.8333, 0.6667, 0.4298], ["C", 0.8333, 0.1667, 0.4298], ["Si", 1.0, 0.5, 0.3874], ["Si", 0.1667, 0.8333, 0.3874], ["Si", 0.0, 0.0, 0.3874], ["Si", 0.1667, 0.3333, 0.3874], ["Si", 0.3333, 0.6667, 0.3874], ["Si", 0.3333, 0.1667, 0.3874], ["Si", 0.5, 0.5, 0.3874], ["Si", 0.6667, 0.8333, 0.3874], ["Si", 0.5, 1.0, 0.3874], ["Si", 0.6667, 0.3333, 0.3874], ["Si", 0.8333, 0.6667, 0.3874], ["Si", 0.8333, 0.1667, 0.3874], ["C", 0.1667, 0.6667, 0.3733], ["C", 0.3333, 0.0, 0.3733], ["C", 0.1667, 0.1667, 0.3733], ["C", 0.3333, 0.5, 0.3733], ["C", 0.5, 0.8333, 0.3733], ["C", 0.5, 0.3333, 0.3733], ["C", 0.6667, 0.6667, 0.3733], ["C", 0.8333, 0.0, 0.3733], ["C", 0.6667, 0.1667, 0.3733], ["C", 0.8333, 0.5, 0.3733], ["C", 0.0, 0.8333, 0.3733], ["C", 0.0, 0.3333, 0.3733], ["H", 0.1667, 0.6667, 0.3494], ["H", 0.3333, 0.0, 0.3494], ["H", 0.1667, 0.1667, 0.3494], ["H", 0.3333, 0.5, 0.3494], ["H", 0.5, 0.8333, 0.3494], ["H", 0.5, 0.3333, 0.3494], ["H", 0.6667, 0.6667, 0.3494], ["H", 0.8333, 0.0, 0.3494], ["H", 0.6667, 0.1667, 0.3494], ["H", 0.8333, 0.5, 0.3494], ["H", 0.0, 0.8333, 0.3494], ["H", 0.0, 0.3333, 0.3494], ["Si", 0.9984, 0.5016, 0.0004], ["Si", 0.1686, 0.8387, 0.996], ["Si", 0.9974, 0.0016, 0.001], ["Si", 0.1627, 0.3328, 0.0002], ["Si", 0.3304, 0.6668, 0.0002], ["Si", 0.3294, 0.1687, 0.0018], ["Si", 0.4961, 0.5034, 0.9999], ["Si", 0.6691, 0.8358, 0.0023], ["Si", 0.4997, 0.0052, 0.0013], ["Si", 0.6654, 0.334, 0.9994], ["Si", 0.831, 0.6701, 0.9975], ["Si", 0.831, 0.1686, 0.0006], ["C", 0.1653, 0.6703, 0.0128], ["C", 0.3315, 0.0017, 0.0139], ["C", 0.1633, 0.1675, 0.015], ["C", 0.3294, 0.5006, 0.0142], ["C", 0.4989, 0.835, 0.0136], ["C", 0.4994, 0.336, 0.0134], ["C", 0.6657, 0.6673, 0.0141], ["C", 0.8331, 0.0034, 0.015], ["C", 0.6658, 0.1697, 0.0146], ["C", 0.8313, 0.5026, 0.0129], ["C", 0.9999, 0.8344, 0.0125], ["C", 0.998, 0.3353, 0.0142], ["Si", 0.1662, 0.6676, 0.0557], ["Si", 0.3323, 0.9997, 0.0562], ["Si", 0.1659, 0.1666, 0.0568], ["Si", 0.3325, 0.5001, 0.0563], ["Si", 0.4995, 0.8334, 0.0563], ["Si", 0.5003, 0.334, 0.0561], ["Si", 0.6669, 0.6665, 0.0563], ["Si", 0.8337, 0.0007, 0.0568], ["Si", 0.6666, 0.1675, 0.0566], ["Si", 0.833, 0.5008, 0.0558], ["Si", 0.0002, 0.8331, 0.0554], ["Si", 0.9998, 0.3339, 0.0564], ["C", 0.1667, 0.5, 0.0702], ["C", 0.3333, 0.8333, 0.0702], ["C", 0.1667, 1.0, 0.0702], ["C", 0.3333, 0.3333, 0.0702], ["C", 0.5, 0.6667, 0.0702], ["C", 0.5, 0.1667, 0.0702], ["C", 0.6667, 0.5, 0.0702], ["C", 0.8333, 0.8333, 0.0702], ["C", 0.6667, 1.0, 0.0702], ["C", 0.8333, 0.3333, 0.0702], ["C", 0.0, 0.6667, 0.0702], ["C", 0.0, 0.1667, 0.0702], ["Si", 0.1667, 0.5, 0.1126], ["Si", 0.3333, 0.8333, 0.1126], ["Si", 0.1667, 1.0, 0.1126], ["Si", 0.3333, 0.3333, 0.1126], ["Si", 0.5, 0.6667, 0.1126], ["Si", 0.5, 0.1667, 0.1126], ["Si", 0.6667, 0.5, 0.1126], ["Si", 0.8333, 0.8333, 0.1126], ["Si", 0.6667, 1.0, 0.1126], ["Si", 0.8333, 0.3333, 0.1126], ["Si", 0.0, 0.6667, 0.1126], ["Si", 0.0, 0.1667, 0.1126], ["C", 0.1667, 0.6667, 0.1267], ["C", 0.3333, 0.0, 0.1267], ["C", 0.1667, 0.1667, 0.1267], ["C", 0.3333, 0.5, 0.1267], ["C", 0.5, 0.8333, 0.1267], ["C", 0.5, 0.3333, 0.1267], ["C", 0.6667, 0.6667, 0.1267], ["C", 0.8333, 0.0, 0.1267], ["C", 0.6667, 0.1667, 0.1267], ["C", 0.8333, 0.5, 0.1267], ["C", 0.0, 0.8333, 0.1267], ["C", 0.0, 0.3333, 0.1267], ["Si", 0.1667, 0.6667, 0.1689], ["Si", 0.3333, 0.0, 0.1689], ["Si", 0.1667, 0.1667, 0.1689], ["Si", 0.3333, 0.5, 0.1689], ["Si", 0.5, 0.8333, 0.1689], ["Si", 0.5, 0.3333, 0.1689], ["Si", 0.6667, 0.6667, 0.1689], ["Si", 0.8333, 0.0, 0.1689], ["Si", 0.6667, 0.1667, 0.1689], ["Si", 0.8333, 0.5, 0.1689], ["Si", 0.0, 0.8333, 0.1689], ["Si", 0.0, 0.3333, 0.1689], ["C", 1.0, 0.5, 0.1828], ["C", 0.1667, 0.8333, 0.1828], ["C", 0.0, 0.0, 0.1828], ["C", 0.1667, 0.3333, 0.1828], ["C", 0.3333, 0.6667, 0.1828], ["C", 0.3333, 0.1667, 0.1828], ["C", 0.5, 0.5, 0.1828], ["C", 0.6667, 0.8333, 0.1828], ["C", 0.5, 1.0, 0.1828], ["C", 0.6667, 0.3333, 0.1828], ["C", 0.8333, 0.6667, 0.1828], ["C", 0.8333, 0.1667, 0.1828], ["Si", 1.0, 0.5, 0.2251], ["Si", 0.1667, 0.8333, 0.2251], ["Si", 0.0, 0.0, 0.2251], ["Si", 0.1667, 0.3333, 0.2251], ["Si", 0.3333, 0.6667, 0.2251], ["Si", 0.3333, 0.1667, 0.2251], ["Si", 0.5, 0.5, 0.2251], ["Si", 0.6667, 0.8333, 0.2251], ["Si", 0.5, 1.0, 0.2251], ["Si", 0.6667, 0.3333, 0.2251], ["Si", 0.8333, 0.6667, 0.2251], ["Si", 0.8333, 0.1667, 0.2251], ["C", 0.1667, 0.6667, 0.2392], ["C", 0.3333, 0.0, 0.2392], ["C", 0.1667, 0.1667, 0.2392], ["C", 0.3333, 0.5, 0.2392], ["C", 0.5, 0.8333, 0.2392], ["C", 0.5, 0.3333, 0.2392], ["C", 0.6667, 0.6667, 0.2392], ["C", 0.8333, 0.0, 0.2392], ["C", 0.6667, 0.1667, 0.2392], ["C", 0.8333, 0.5, 0.2392], ["C", 0.0, 0.8333, 0.2392], ["C", 0.0, 0.3333, 0.2392], ["H", 0.1667, 0.6667, 0.2631], ["H", 0.3333, 0.0, 0.2631], ["H", 0.1667, 0.1667, 0.2631], ["H", 0.3333, 0.5, 0.2631], ["H", 0.5, 0.8333, 0.2631], ["H", 0.5, 0.3333, 0.2631], ["H", 0.6667, 0.6667, 0.2631], ["H", 0.8333, 0.0, 0.2631], ["H", 0.6667, 0.1667, 0.2631], ["H", 0.8333, 0.5, 0.2631], ["H", 0.0, 0.8333, 0.2631], ["H", 0.0, 0.3333, 0.2631], ["O", 0.9904, 0.0064, 0.9637], ["O", 0.8742, 0.3838, 0.8508], ["Y", 0.0001, 0.7594, 0.8023], ["O", 0.2316, 0.8334, 0.814], ["O", 0.6275, 0.8336, 0.7117], ["O", 0.7826, 0.4454, 0.9091], ["Zr", 0.2575, 0.7185, 0.7359], ["O", 0.8181, 0.1902, 0.8994], ["Zr", 0.8422, 0.3205, 0.9335], ["O", 0.6658, 0.1772, 0.7611], ["O", 0.1105, 0.6956, 0.7046], ["O", 0.3939, 0.5265, 0.7987], ["N", 0.578, 0.8139, 0.8402], ["Zr", 0.1451, 0.5146, 0.6776], ["O", 0.9949, 0.4965, 0.9628], ["O", 0.6618, 0.8292, 0.6503], ["O", 0.5183, 0.0076, 0.6496], ["O", 0.039, 0.4645, 0.9061], ["N", 0.3446, 0.264, 0.7165], ["O", 0.7587, 0.6741, 0.8995], ["O", 0.3329, 0.6667, 0.963], ["O", 0.5461, 0.5459, 0.7033], ["N", 0.8972, 0.0756, 0.8468], ["Zr", 0.1607, 0.0802, 0.7427], ["Y", 0.3709, 0.7357, 0.8087], ["O", 0.7724, 0.7694, 0.8015], ["O", 0.1882, 0.5839, 0.7752], ["N", 0.676, 0.8675, 0.9049], ["O", 0.4894, 0.5082, 0.9638], ["O", 0.4593, 0.8181, 0.7671], ["Zr", 0.1573, 0.3918, 0.7966], ["O", 0.8092, 0.5428, 0.8132], ["Zr", 0.513, 0.3632, 0.6791], ["Y", 0.3613, 0.0371, 0.9328], ["O", 0.9655, 0.7947, 0.8508], ["O", 0.5032, 0.0123, 0.9644], ["Zr", 0.0318, 0.9993, 0.8635], ["N", 0.1682, 0.3669, 0.6533], ["Y", 0.7931, 0.2936, 0.6781], ["Zr", 0.5015, 0.6748, 0.6794], ["O", 0.1721, 0.8398, 0.6489], ["O", 0.1454, 0.2752, 0.8984], ["N", 0.9825, 0.9778, 0.6536], ["Zr", 0.5979, 0.9852, 0.7395], ["Zr", 0.988, 0.3052, 0.869], ["Zr", 0.5885, 0.5143, 0.8042], ["Zr", 0.5945, 0.6973, 0.876], ["O", 0.4136, 0.5632, 0.8984], ["Zr", 0.33, 0.3312, 0.8702], ["O", 0.1583, 0.9766, 0.7024], ["O", 0.4566, 0.9538, 0.9026], ["O", 0.9949, 0.098, 0.7137], ["Y", 0.3768, 0.4648, 0.7404], ["N", 0.1541, 0.3194, 0.9618], ["N", 0.8246, 0.675, 0.9585], ["N", 0.3568, 0.1875, 0.6531], ["N", 0.3198, 0.6047, 0.7111], ["Y", 0.1638, 0.1775, 0.676], ["O", 0.0236, 0.9729, 0.9087], ["O", 0.6644, 0.3525, 0.6481], ["O", 0.5637, 0.4918, 0.8564], ["O", 0.1819, 0.3886, 0.8446], ["O", 0.001, 0.8751, 0.7619], ["Y", 0.3723, 0.0802, 0.8159], ["O", 0.766, 0.9818, 0.7667], ["Y", 0.7641, 0.7768, 0.7469], ["O", 0.5042, 0.5177, 0.6483], ["O", 0.3154, 0.0778, 0.7685], ["Y", 0.6383, 0.0216, 0.8719], ["Y", 0.8089, 0.5485, 0.8634], ["O", 0.8254, 0.1752, 0.9643], ["Zr", 0.8234, 0.848, 0.9324], ["N", 0.1588, 0.2677, 0.764], ["Y", 0.3534, 0.9952, 0.6779], ["Y", 0.513, 0.8445, 0.9382], ["Zr", 0.9988, 0.7928, 0.6792], ["Y", 0.9328, 0.2255, 0.7432], ["O", 0.7533, 0.1068, 0.7076], ["O", 0.6831, 0.8456, 0.9655], ["O", 0.8481, 0.6648, 0.649], ["Zr", 0.7551, 0.9386, 0.8124], ["O", 0.6071, 0.5361, 0.759], ["O", 0.9435, 0.3075, 0.7909], ["O", 0.9898, 0.3875, 0.7078], ["O", 0.3828, 0.2637, 0.9103], ["O", 0.8338, 0.146, 0.65], ["Y", 0.6075, 0.4653, 0.9316], ["Zr", 0.1577, 0.1684, 0.9373], ["O", 0.338, 0.6724, 0.6503], ["O", 0.616, 0.2861, 0.7048], ["Y", 0.5191, 0.2645, 0.7498], ["O", 0.3161, 0.1678, 0.965], ["N", 0.1791, 0.8451, 0.9573], ["Zr", 0.819, 0.9762, 0.6823], ["N", 0.2434, 0.1349, 0.8513], ["O", 0.4032, 0.9283, 0.7209], ["O", 0.9813, 0.4916, 0.6494], ["Y", 0.7439, 0.2971, 0.807], ["O", 0.5849, 0.0876, 0.8289], ["Y", 0.2295, 0.4943, 0.9296], ["O", 0.8491, 0.8072, 0.7027], ["O", 0.6702, 0.3317, 0.9619], ["N", 0.5353, 0.3111, 0.8011], ["Y", 0.0023, 0.668, 0.9334]]}, "structure_after_r2scan": {"lattice_angstrom": [[9.228, 5.328, 0.0], [-9.228, 5.328, 0.0], [0.0, 0.0, 44.737]], "sites_fractional": [["Si", 0.9955, 0.4966, 0.612], ["Si", 0.1693, 0.8344, 0.6115], ["Si", 0.9978, 0.994, 0.6148], ["Si", 0.1683, 0.3389, 0.6147], ["Si", 0.3353, 0.6678, 0.6125], ["Si", 0.3391, 0.17, 0.6145], ["Si", 0.5014, 0.5023, 0.6112], ["Si", 0.6675, 0.8318, 0.6123], ["Si", 0.5063, 0.0022, 0.6131], ["Si", 0.6668, 0.3361, 0.6114], ["Si", 0.8365, 0.6652, 0.6123], ["Si", 0.8356, 0.1615, 0.6127], ["C", 0.1665, 0.6648, 0.5992], ["C", 0.3375, 0.002, 0.5991], ["C", 0.1672, 0.1671, 0.6013], ["C", 0.3345, 0.5017, 0.5984], ["C", 0.5017, 0.8334, 0.5988], ["C", 0.5005, 0.3351, 0.5981], ["C", 0.6697, 0.6674, 0.5986], ["C", 0.834, 0.9966, 0.5987], ["C", 0.6709, 0.1688, 0.599], ["C", 0.8334, 0.4996, 0.5976], ["C", 0.0021, 0.833, 0.5983], ["C", 0.9997, 0.3317, 0.599], ["Si", 0.1665, 0.666, 0.5565], ["Si", 0.3342, 0.0008, 0.5567], ["Si", 0.1666, 0.1666, 0.5577], ["Si", 0.333, 0.4999, 0.5564], ["Si", 0.5002, 0.8332, 0.5564], ["Si", 0.4995, 0.3333, 0.5562], ["Si", 0.6674, 0.667, 0.5563], ["Si", 0.8336, 0.9992, 0.5565], ["Si", 0.6676, 0.1671, 0.5566], ["Si", 0.8334, 0.4998, 0.5559], ["Si", 0.0003, 0.8337, 0.5564], ["Si", 0.9998, 0.3327, 0.5567], ["C", 0.1667, 0.5, 0.5423], ["C", 0.3333, 0.8333, 0.5423], ["C", 0.1667, 1.0, 0.5423], ["C", 0.3333, 0.3333, 0.5423], ["C", 0.5, 0.6667, 0.5423], ["C", 0.5, 0.1667, 0.5423], ["C", 0.6667, 0.5, 0.5423], ["C", 0.8333, 0.8333, 0.5423], ["C", 0.6667, 1.0, 0.5423], ["C", 0.8333, 0.3333, 0.5423], ["C", 0.0, 0.6667, 0.5423], ["C", 0.0, 0.1667, 0.5423], ["Si", 0.1667, 0.5, 0.5], ["Si", 0.3333, 0.8333, 0.5], ["Si", 0.1667, 1.0, 0.5], ["Si", 0.3333, 0.3333, 0.5], ["Si", 0.5, 0.6667, 0.5], ["Si", 0.5, 0.1667, 0.5], ["Si", 0.6667, 0.5, 0.5], ["Si", 0.8333, 0.8333, 0.5], ["Si", 0.6667, 1.0, 0.5], ["Si", 0.8333, 0.3333, 0.5], ["Si", 0.0, 0.6667, 0.5], ["Si", 0.0, 0.1667, 0.5], ["C", 0.1667, 0.6667, 0.4859], ["C", 0.3333, 0.0, 0.4859], ["C", 0.1667, 0.1667, 0.4859], ["C", 0.3333, 0.5, 0.4859], ["C", 0.5, 0.8333, 0.4859], ["C", 0.5, 0.3333, 0.4859], ["C", 0.6667, 0.6667, 0.4859], ["C", 0.8333, 0.0, 0.4859], ["C", 0.6667, 0.1667, 0.4859], ["C", 0.8333, 0.5, 0.4859], ["C", 0.0, 0.8333, 0.4859], ["C", 0.0, 0.3333, 0.4859], ["Si", 0.1667, 0.6667, 0.4437], ["Si", 0.3333, 0.0, 0.4437], ["Si", 0.1667, 0.1667, 0.4437], ["Si", 0.3333, 0.5, 0.4437], ["Si", 0.5, 0.8333, 0.4437], ["Si", 0.5, 0.3333, 0.4437], ["Si", 0.6667, 0.6667, 0.4437], ["Si", 0.8333, 0.0, 0.4437], ["Si", 0.6667, 0.1667, 0.4437], ["Si", 0.8333, 0.5, 0.4437], ["Si", 0.0, 0.8333, 0.4437], ["Si", 0.0, 0.3333, 0.4437], ["C", 1.0, 0.5, 0.4298], ["C", 0.1667, 0.8333, 0.4298], ["C", 0.0, 0.0, 0.4298], ["C", 0.1667, 0.3333, 0.4298], ["C", 0.3333, 0.6667, 0.4298], ["C", 0.3333, 0.1667, 0.4298], ["C", 0.5, 0.5, 0.4298], ["C", 0.6667, 0.8333, 0.4298], ["C", 0.5, 1.0, 0.4298], ["C", 0.6667, 0.3333, 0.4298], ["C", 0.8333, 0.6667, 0.4298], ["C", 0.8333, 0.1667, 0.4298], ["Si", 1.0, 0.5, 0.3874], ["Si", 0.1667, 0.8333, 0.3874], ["Si", 0.0, 0.0, 0.3874], ["Si", 0.1667, 0.3333, 0.3874], ["Si", 0.3333, 0.6667, 0.3874], ["Si", 0.3333, 0.1667, 0.3874], ["Si", 0.5, 0.5, 0.3874], ["Si", 0.6667, 0.8333, 0.3874], ["Si", 0.5, 1.0, 0.3874], ["Si", 0.6667, 0.3333, 0.3874], ["Si", 0.8333, 0.6667, 0.3874], ["Si", 0.8333, 0.1667, 0.3874], ["C", 0.1667, 0.6667, 0.3733], ["C", 0.3333, 0.0, 0.3733], ["C", 0.1667, 0.1667, 0.3733], ["C", 0.3333, 0.5, 0.3733], ["C", 0.5, 0.8333, 0.3733], ["C", 0.5, 0.3333, 0.3733], ["C", 0.6667, 0.6667, 0.3733], ["C", 0.8333, 0.0, 0.3733], ["C", 0.6667, 0.1667, 0.3733], ["C", 0.8333, 0.5, 0.3733], ["C", 0.0, 0.8333, 0.3733], ["C", 0.0, 0.3333, 0.3733], ["H", 0.1667, 0.6667, 0.3494], ["H", 0.3333, 0.0, 0.3494], ["H", 0.1667, 0.1667, 0.3494], ["H", 0.3333, 0.5, 0.3494], ["H", 0.5, 0.8333, 0.3494], ["H", 0.5, 0.3333, 0.3494], ["H", 0.6667, 0.6667, 0.3494], ["H", 0.8333, 0.0, 0.3494], ["H", 0.6667, 0.1667, 0.3494], ["H", 0.8333, 0.5, 0.3494], ["H", 0.0, 0.8333, 0.3494], ["H", 0.0, 0.3333, 0.3494], ["Si", 0.9981, 0.4989, 0.0], ["Si", 0.1681, 0.8361, 0.996], ["Si", 0.9956, 0.9986, 0.001], ["Si", 0.1621, 0.3299, 0.9998], ["Si", 0.33, 0.6642, 0.9997], ["Si", 0.3295, 0.1662, 0.0016], ["Si", 0.4957, 0.501, 0.9994], ["Si", 0.6691, 0.8334, 0.0022], ["Si", 0.4995, 0.0036, 0.0011], ["Si", 0.6657, 0.3312, 0.9993], ["Si", 0.8302, 0.6668, 0.9974], ["Si", 0.8301, 0.1658, 0.0007], ["C", 0.1651, 0.6676, 0.0126], ["C", 0.3314, 0.9997, 0.0139], ["C", 0.1629, 0.1649, 0.0147], ["C", 0.3293, 0.4985, 0.0138], ["C", 0.4987, 0.8332, 0.0132], ["C", 0.4992, 0.334, 0.0131], ["C", 0.6649, 0.6649, 0.0141], ["C", 0.8324, 0.0012, 0.0151], ["C", 0.6654, 0.1672, 0.0147], ["C", 0.8315, 0.5002, 0.0129], ["C", 0.9991, 0.8323, 0.0125], ["C", 0.9977, 0.333, 0.014], ["Si", 0.1662, 0.6671, 0.0556], ["Si", 0.3323, 0.9993, 0.0561], ["Si", 0.1657, 0.1662, 0.0566], ["Si", 0.3323, 0.4995, 0.0561], ["Si", 0.4994, 0.833, 0.0562], ["Si", 0.5003, 0.3336, 0.0559], ["Si", 0.6667, 0.6659, 0.0561], ["Si", 0.8335, 0.0004, 0.0568], ["Si", 0.6664, 0.1671, 0.0565], ["Si", 0.8329, 0.5003, 0.0557], ["Si", 0.0001, 0.8326, 0.0554], ["Si", 0.9998, 0.3335, 0.0562], ["C", 0.1667, 0.5, 0.0702], ["C", 0.3333, 0.8333, 0.0702], ["C", 0.1667, 1.0, 0.0702], ["C", 0.3333, 0.3333, 0.0702], ["C", 0.5, 0.6667, 0.0702], ["C", 0.5, 0.1667, 0.0702], ["C", 0.6667, 0.5, 0.0702], ["C", 0.8333, 0.8333, 0.0702], ["C", 0.6667, 1.0, 0.0702], ["C", 0.8333, 0.3333, 0.0702], ["C", 0.0, 0.6667, 0.0702], ["C", 0.0, 0.1667, 0.0702], ["Si", 0.1667, 0.5, 0.1126], ["Si", 0.3333, 0.8333, 0.1126], ["Si", 0.1667, 1.0, 0.1126], ["Si", 0.3333, 0.3333, 0.1126], ["Si", 0.5, 0.6667, 0.1126], ["Si", 0.5, 0.1667, 0.1126], ["Si", 0.6667, 0.5, 0.1126], ["Si", 0.8333, 0.8333, 0.1126], ["Si", 0.6667, 1.0, 0.1126], ["Si", 0.8333, 0.3333, 0.1126], ["Si", 0.0, 0.6667, 0.1126], ["Si", 0.0, 0.1667, 0.1126], ["C", 0.1667, 0.6667, 0.1267], ["C", 0.3333, 0.0, 0.1267], ["C", 0.1667, 0.1667, 0.1267], ["C", 0.3333, 0.5, 0.1267], ["C", 0.5, 0.8333, 0.1267], ["C", 0.5, 0.3333, 0.1267], ["C", 0.6667, 0.6667, 0.1267], ["C", 0.8333, 0.0, 0.1267], ["C", 0.6667, 0.1667, 0.1267], ["C", 0.8333, 0.5, 0.1267], ["C", 0.0, 0.8333, 0.1267], ["C", 0.0, 0.3333, 0.1267], ["Si", 0.1667, 0.6667, 0.1689], ["Si", 0.3333, 0.0, 0.1689], ["Si", 0.1667, 0.1667, 0.1689], ["Si", 0.3333, 0.5, 0.1689], ["Si", 0.5, 0.8333, 0.1689], ["Si", 0.5, 0.3333, 0.1689], ["Si", 0.6667, 0.6667, 0.1689], ["Si", 0.8333, 0.0, 0.1689], ["Si", 0.6667, 0.1667, 0.1689], ["Si", 0.8333, 0.5, 0.1689], ["Si", 0.0, 0.8333, 0.1689], ["Si", 0.0, 0.3333, 0.1689], ["C", 1.0, 0.5, 0.1828], ["C", 0.1667, 0.8333, 0.1828], ["C", 0.0, 0.0, 0.1828], ["C", 0.1667, 0.3333, 0.1828], ["C", 0.3333, 0.6667, 0.1828], ["C", 0.3333, 0.1667, 0.1828], ["C", 0.5, 0.5, 0.1828], ["C", 0.6667, 0.8333, 0.1828], ["C", 0.5, 1.0, 0.1828], ["C", 0.6667, 0.3333, 0.1828], ["C", 0.8333, 0.6667, 0.1828], ["C", 0.8333, 0.1667, 0.1828], ["Si", 1.0, 0.5, 0.2251], ["Si", 0.1667, 0.8333, 0.2251], ["Si", 0.0, 0.0, 0.2251], ["Si", 0.1667, 0.3333, 0.2251], ["Si", 0.3333, 0.6667, 0.2251], ["Si", 0.3333, 0.1667, 0.2251], ["Si", 0.5, 0.5, 0.2251], ["Si", 0.6667, 0.8333, 0.2251], ["Si", 0.5, 1.0, 0.2251], ["Si", 0.6667, 0.3333, 0.2251], ["Si", 0.8333, 0.6667, 0.2251], ["Si", 0.8333, 0.1667, 0.2251], ["C", 0.1667, 0.6667, 0.2392], ["C", 0.3333, 0.0, 0.2392], ["C", 0.1667, 0.1667, 0.2392], ["C", 0.3333, 0.5, 0.2392], ["C", 0.5, 0.8333, 0.2392], ["C", 0.5, 0.3333, 0.2392], ["C", 0.6667, 0.6667, 0.2392], ["C", 0.8333, 0.0, 0.2392], ["C", 0.6667, 0.1667, 0.2392], ["C", 0.8333, 0.5, 0.2392], ["C", 0.0, 0.8333, 0.2392], ["C", 0.0, 0.3333, 0.2392], ["H", 0.1667, 0.6667, 0.2631], ["H", 0.3333, 0.0, 0.2631], ["H", 0.1667, 0.1667, 0.2631], ["H", 0.3333, 0.5, 0.2631], ["H", 0.5, 0.8333, 0.2631], ["H", 0.5, 0.3333, 0.2631], ["H", 0.6667, 0.6667, 0.2631], ["H", 0.8333, 0.0, 0.2631], ["H", 0.6667, 0.1667, 0.2631], ["H", 0.8333, 0.5, 0.2631], ["H", 0.0, 0.8333, 0.2631], ["H", 0.0, 0.3333, 0.2631], ["O", 0.9863, 0.0013, 0.9637], ["O", 0.8669, 0.3619, 0.8513], ["Y", 0.9995, 0.7468, 0.8021], ["O", 0.2313, 0.8197, 0.8123], ["O", 0.6297, 0.8281, 0.7113], ["O", 0.7792, 0.4307, 0.9085], ["Zr", 0.2587, 0.7101, 0.7356], ["O", 0.8184, 0.1767, 0.9003], ["Zr", 0.8459, 0.3144, 0.9336], ["O", 0.6695, 0.1682, 0.7606], ["O", 0.1135, 0.691, 0.704], ["O", 0.3957, 0.513, 0.7985], ["N", 0.5764, 0.7996, 0.8402], ["Zr", 0.1456, 0.508, 0.6771], ["O", 0.9949, 0.4942, 0.9623], ["O", 0.6617, 0.8257, 0.65], ["O", 0.5183, 0.0056, 0.6493], ["O", 0.0412, 0.4514, 0.9056], ["N", 0.3469, 0.2569, 0.7164], ["O", 0.7584, 0.6617, 0.8993], ["O", 0.3338, 0.6629, 0.9624], ["O", 0.546, 0.541, 0.7035], ["N", 0.8961, 0.0583, 0.847], ["Zr", 0.1616, 0.0708, 0.7421], ["Y", 0.3695, 0.7197, 0.808], ["O", 0.7711, 0.754, 0.8012], ["O", 0.1922, 0.5678, 0.7741], ["N", 0.6716, 0.8518, 0.9048], ["O", 0.4894, 0.5039, 0.9631], ["O", 0.4596, 0.8032, 0.7665], ["Zr", 0.158, 0.3763, 0.7966], ["O", 0.8113, 0.529, 0.8131], ["Zr", 0.5149, 0.3596, 0.679], ["Y", 0.3596, 0.0304, 0.9321], ["O", 0.9695, 0.7824, 0.8507], ["O", 0.5021, 0.0105, 0.9641], ["Zr", 0.0328, 0.9851, 0.8642], ["N", 0.1688, 0.3615, 0.6529], ["Y", 0.7941, 0.289, 0.678], ["Zr", 0.5027, 0.6686, 0.6789], ["O", 0.1724, 0.8366, 0.6484], ["O", 0.1427, 0.256, 0.8983], ["N", 0.983, 0.9739, 0.6533], ["Zr", 0.5991, 0.9738, 0.7394], ["Zr", 0.9876, 0.2908, 0.8695], ["Zr", 0.5904, 0.5022, 0.8041], ["Zr", 0.5921, 0.6816, 0.8758], ["O", 0.4075, 0.5418, 0.8963], ["Zr", 0.3289, 0.3169, 0.8703], ["O", 0.1584, 0.9708, 0.7018], ["O", 0.4566, 0.9455, 0.9025], ["O", 0.9945, 0.0906, 0.7134], ["Y", 0.3778, 0.4588, 0.7408], ["N", 0.1541, 0.314, 0.9614], ["N", 0.8237, 0.6671, 0.9583], ["N", 0.3571, 0.1822, 0.6531], ["N", 0.3209, 0.5977, 0.7104], ["Y", 0.1647, 0.1737, 0.6759], ["O", 0.0268, 0.9526, 0.9096], ["O", 0.6645, 0.3468, 0.648], ["O", 0.5649, 0.4792, 0.8555], ["O", 0.1802, 0.3724, 0.8448], ["O", 0.0006, 0.8639, 0.7619], ["Y", 0.3725, 0.067, 0.8151], ["O", 0.7668, 0.9693, 0.7669], ["Y", 0.7649, 0.7657, 0.7463], ["O", 0.5047, 0.5128, 0.6482], ["O", 0.3157, 0.0679, 0.7678], ["Y", 0.6387, 0.0088, 0.8719], ["Y", 0.8077, 0.5341, 0.8632], ["O", 0.8237, 0.168, 0.9643], ["Zr", 0.8222, 0.8377, 0.9327], ["N", 0.1595, 0.2558, 0.7634], ["Y", 0.3523, 0.9871, 0.6777], ["Y", 0.5166, 0.8439, 0.9389], ["Zr", 0.9991, 0.7873, 0.6785], ["Y", 0.9322, 0.218, 0.7431], ["O", 0.7528, 0.1012, 0.7074], ["O", 0.6845, 0.8402, 0.9655], ["O", 0.8486, 0.6619, 0.6485], ["Zr", 0.7541, 0.9231, 0.8126], ["O", 0.6075, 0.5241, 0.759], ["O", 0.9454, 0.2981, 0.7909], ["O", 0.9927, 0.3794, 0.7073], ["O", 0.384, 0.25, 0.9099], ["O", 0.8349, 0.1425, 0.6497], ["Y", 0.6081, 0.4547, 0.9319], ["Zr", 0.1552, 0.1587, 0.938], ["O", 0.3384, 0.6685, 0.6501], ["O", 0.6281, 0.2979, 0.7054], ["Y", 0.521, 0.2555, 0.7494], ["O", 0.3161, 0.1618, 0.9648], ["N", 0.1775, 0.8412, 0.9572], ["Zr", 0.8198, 0.9718, 0.6819], ["N", 0.2406, 0.1208, 0.8502], ["O", 0.4062, 0.9226, 0.7209], ["O", 0.9823, 0.4875, 0.6491], ["Y", 0.7439, 0.2826, 0.807], ["O", 0.5842, 0.0725, 0.8286], ["Y", 0.2348, 0.4887, 0.9295], ["O", 0.8487, 0.8, 0.7021], ["O", 0.6712, 0.3265, 0.9619], ["N", 0.5361, 0.298, 0.8005], ["Y", 0.0038, 0.6664, 0.9332]]}, "definitions": "The barrier for holes is the channel's valence edge less the insulator's, and that for electrons is the insulator's conduction edge less the channel's. By our own rule, the glass's valence edge passes over one filled level for every 20 anions, which in oxides usually puts it 0.2 to 0.7 eV under the highest, and with nitrogen can put it further. Its conduction edge passes over up to as many empty levels that are spread over fewer than ten atoms.", "run_times": ["r²SCAN and HSE06 on the channel's crystal (8 atoms): 8 s on 16 vCPUs (Intel Xeon).", "melt, quench and vibrations of the glass with PET-MAD, 6 runs (99 atoms): 1,512 to 1,624 s each on 4 vCPUs (AMD EPYC).", "r²SCAN relaxation of the glass in the DFT code, 6 runs (99 atoms): 198 to 818 s each on 16 vCPUs (AMD EPYC, Intel Xeon).", "levels of the glass in the DFT code, once with HSE06 and twice with dielectric-dependent PBE0, 6 runs (99 atoms): 198 to 499 s each on 16 vCPUs (AMD EPYC, Intel Xeon).", "melt and quench of the insulator on the channel with PET-MAD, 10 runs (272 atoms): 671 to 1,394 s each on 16 vCPUs (AMD EPYC, Intel Xeon).", "r²SCAN relaxation of the stack in the DFT code, 10 runs (368 atoms): 184 to 492 s each on 16 vCPUs (AMD EPYC, Intel Xeon)."]}